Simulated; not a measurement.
{"formula": "Ag3Ni3TeO8", "space_group": "C2/m", "property": "orbital make-up of the electronic states", "method": {"name": "r²SCAN+U (U = 2.4 eV on Ni), with Löwdin's projections of the states", "program": "our DFT code", "known_error": "In our tests on eleven compounds of Cr to Ni, VASP's U, which acts on other orbitals than our DFT code's, gave the d states 1 to 9 points more of the valence edge, in one made the lowest empty state another band's, and moved the d states' centre up by up to 0.4 eV and the anion's p down by up to 0.6 in the five where those were compared, while another choice of orbitals often changes a share by 10 to 60% of itself."}, "notes": ["Our DFT code projects the states on free atoms' orbitals, made orthogonal by Löwdin's method, and our own script averages over energy, so counts and shares are approximate.", "A shell's centre is the mean energy of the middle 80% of its filled states, over all its element's atoms, and its marks are the means around their 10% and 90% points. Its count includes its share of the bonds, so a formally empty shell has one too.", "What a shell has below the lowest energy that is counted, as in the 2s bands of N, O and F, is left out, so its count can be short.", "Energies are from the Fermi level, and states are counted down to −12 eV, or −17 for Te 5s. A shell may have gaps between its marks, so its centre is a mean and needn't be a level. Weight in a distant band can pull a mark far out, and the centre too.", "The U lowers the filled states of the shell that it acts on and raises the empty ones, so these figures depend on its size.", "Densities of states are of both spins, and are converged to about 5%, except beside narrow peaks and in dips. Those at the Fermi level are averaged over about 0.1 eV, so beside a steep edge they take in its tail.", "The rest of the states lies in shells that aren't named, such as most elements' outer s, or in no orbital, as between the atoms. Most metals' empty p shells aren't projected on, so their neighbours' counts and shares take in part of that weight.", "These states are calculated without spin–orbit coupling, which would split Te 5p.", "The remaining notes are on the crystal's structure and ground state.", "r²SCAN+U can choose the wrong magnetic order, or give one to a crystal that really has none."], "caution": "The crystal's structure or ground state is in some doubt; see the notes after the results.", "values": {"filled_shells": {"Ag 4d": {"electrons_per_atom": 9.7, "centre_eV": -3.23, "lower_mark_eV": -4.8, "upper_mark_eV": -1.8}, "Ni 3d": {"electrons_per_atom": 8.2, "centre_eV": -3.16, "lower_mark_eV": -5.8, "upper_mark_eV": -1.4}, "Te 5s": {"electrons_per_atom": 0.7, "centre_eV": -10.74, "lower_mark_eV": -11.0, "upper_mark_eV": -7.4}, "Te 5p": {"electrons_per_atom": 1.2, "centre_eV": -6.78, "lower_mark_eV": -7.7, "upper_mark_eV": -3.4}, "O 2p": {"electrons_per_atom": 5.1, "centre_eV": -3.89, "lower_mark_eV": -6.9, "upper_mark_eV": -1.2}}, "states_at_the_fermi_level_per_eV_per_atom": 0.22, "mean_states_per_eV_per_atom_in_ranges_from_the_fermi_level": {"−1.5 to 0 eV": 0.5, "−0.3 to 0 eV": 0.28, "0 to 0.3 eV": 0.19, "0 to 1.5 eV": 0.045}, "shares_at_the_fermi_level_percent": {"O 2p": 55, "Ni 3d": 19, "Ag 4d": 17, "the rest": 8}, "states_at_the_fermi_level_per_eV_per_atom_of_its_element": {"Ag 4d": 0.19, "Ni 3d": 0.22, "Te 5s": 0.0, "Te 5p": 0.002, "O 2p": 0.23}}, "structure": {"cell": {"a": 10.393, "b": 6.054, "c": 7.296, "beta": 121.8}, "sites": [["Ag", "2a", 0, 0, 0], ["Ag", "4e", 0.25, 0.25, 0], ["Ni", "2c", 0, 0, 0.5], ["Ni", "4f", 0.25, 0.25, 0.5], ["Te", "2d", 0, 0.5, 0.5], ["O", "4i", 0.1098, 0, 0.3374], ["O", "4i", 0.406, 0, 0.6648], ["O", "8j", 0.1409, 0.2612, 0.6672]], "relaxed_in": "r²SCAN+U (U = 2.4 eV on Ni)", "starting_structure": "a calculated one from the Alexandria database"}, "ground_state": {"method": "r²SCAN+U", "program": "our DFT code", "energy_above_hull_meV_per_atom": 24, "magnetic_order": "ferrimagnetic", "kind_of_order_is_decided_in_this_method": false}, "notes_on_the_results": {"notes": ["Within 1.5 eV of the Fermi level the density of states, per eV and atom and averaged over about 0.1 eV, is highest (0.80) at −1.35 eV. Unaveraged, it is under 0.002, as in a gap or a very light band, from about +0.48 to +1.43 eV.", "The remaining notes are on the crystal's structure and ground state.", "The magnetic order is undecided, since the lowest states are too close to rank with confidence.", "The electrons with a U may settle in several states, and this is the lowest that a search found in this cell.", "The ground state's Fermi level lies about 0.4 eV below a gap of about 1.0 eV, with 1 hole between them for every 15 atoms.", "The crystal comes out as a metal with its U, which suits insulators: a U favours moments, and an order of charges or orbitals that would open a gap can be missed."]}, "run_times": {"this_property": ["Our DFT code, r²SCAN+U single point with density of states (15 atoms, 8×8×8 k-mesh, 14×14×14 k-mesh for the density of states, spin-polarised): 3.3 min on 16 vCPUs (AMD EPYC)."]}}